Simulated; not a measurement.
{"formula": "La7Pt3", "space_group": "P6_3mc", "property": "orbital make-up of the electronic states", "method": {"name": "r²SCAN, with Löwdin's projections of the states", "program": "our DFT code", "known_error": "In our tests on 61 crystals, our DFT code and VASP agreed within 0.05 eV on a centre and 1 point on a share nine times in ten, but another choice of orbitals often changes a share by 10 to 60% of itself, and typically moves a centre by 0.1 eV, or by 0.3 for an early metal's d and 0.7 for a metal's p."}, "notes": ["Our DFT code projects the states on free atoms' orbitals, made orthogonal by Löwdin's method, and our own script averages over energy, so counts and shares are approximate.", "A shell's centre is the mean energy of the middle 80% of its filled states, over all its element's atoms, and its marks are the means around their 10% and 90% points. Its count includes its share of the bonds, so a formally empty shell has one too.", "Energies are from the Fermi level, and states are counted down to −12 eV, or −17 for La 5d. A shell may have gaps between its marks, so its centre is a mean and needn't be a level. Weight in a distant band can pull a mark far out, and the centre too.", "Densities of states are of both spins, and are converged to about 5%, except beside narrow peaks and in dips. Those at the Fermi level are averaged over about 0.1 eV, so beside a steep edge they take in its tail.", "The rest of the states lies in shells that aren't named, such as most elements' outer s, or in no orbital, as between the atoms. Most metals' empty p shells aren't projected on, so their neighbours' counts and shares take in part of that weight.", "The d shell of La is wide enough to take in part of the neighbours' states, so its weight in the filled states and at the Fermi level can be too high.", "The f shell of La is empty in the free atom, so its count is mixed in from other states, and its weight in the filled states and at the Fermi level depends much on the projection.", "These states are calculated without spin–orbit coupling, which would split Pt 5d."], "structure": {"cell": {"a": 10.347, "c": 6.618}, "sites": [["La", "2b", "1/3", "2/3", 0], ["La", "6c", 0.1265, 0.8735, 0.2189], ["La", "6c", 0.4636, 0.5364, 0.5283], ["Pt", "6c", 0.1883, 0.8117, 0.769]], "relaxed_in": "r²SCAN", "starting_structure": "a calculated one from the Materials Project"}, "values": {"filled_shells": {"La 5d": {"electrons_per_atom": 2.2, "centre_eV": -1.62, "lower_mark_eV": -4.1, "upper_mark_eV": -0.2}, "La 4f": {"electrons_per_atom": 0.1, "centre_eV": -1.9, "lower_mark_eV": -3.9, "upper_mark_eV": -0.1}, "Pt 5d": {"electrons_per_atom": 8.8, "centre_eV": -3.64, "lower_mark_eV": -4.1, "upper_mark_eV": -3.3}}, "states_at_the_fermi_level_per_eV_per_atom": 0.99, "mean_states_per_eV_per_atom_in_ranges_from_the_fermi_level": {"−1.5 to 0 eV": 0.89, "−0.3 to 0 eV": 1.08, "0 to 0.3 eV": 0.97, "0 to 1.5 eV": 1.33}, "shares_at_the_fermi_level_percent": {"La 5d": 76, "La 4f": 7, "Pt 5d": 4, "the rest": 13}, "states_at_the_fermi_level_per_eV_per_atom_of_its_element": {"La 5d": 1.07, "La 4f": 0.1, "Pt 5d": 0.12}}, "ground_state": {"method": "r²SCAN", "program": "our DFT code", "energy_above_hull_meV_per_atom": 0, "magnetic_order": "none"}, "notes_on_the_results": {"notes": ["Within 1.5 eV of the Fermi level the density of states, per eV and atom and averaged over about 0.1 eV, is highest (1.93) at +1.40 eV. Within 1.5 eV of the Fermi level it is lowest (0.58) at −1.00 eV."]}, "run_times": {"this_property": ["Our DFT code, r²SCAN single point with density of states (20 atoms, 96 k-points, 640-point k-mesh for the density of states): 2.2 min on 16 vCPUs (AMD EPYC)."]}}